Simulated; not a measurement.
{"formula": "PbSnCl6", "space_group": "R-3", "property": "electric field gradients and quadrupole couplings", "method": {"name": "r²SCAN+rVV10", "program": "dft", "known_error": "In our tests on 74 crystals, 83 quadrupole couplings of various elements lay typically 10% from the measured ones, and within 25% four times in five, though small ones can be far off."}, "notes": ["The gradients are for atoms at rest. Vzz is the tensor's principal value of largest size. A coupling is the size of eQVzz/h, for the isotope's tabulated quadrupole moment Q (Stone, IAEA, INDC(NDS)-0833, 2021).", "Spin–orbit coupling is left out, which can move the gradients at and beside Pb and Sn. In our tests it moved some heavy elements' by next to nothing, and Bi's in Bi₂Se₃ by over half.", "We haven't compared a gradient at Pb with measurement, so the known error doesn't cover it.", "The remaining notes are on the crystal's structure and ground state.", "Without spin–orbit coupling, the gap in r²SCAN+rVV10 of a halide of Tl or Pb is typically about 10% too narrow."], "structure": {"cell": {"a": 6.459, "c": 18.052}, "sites": [["Pb", "3a", 0, 0, 0], ["Sn", "3b", 0, 0, 0.5], ["Cl", "18f", 0.004, 0.3768, 0.0893]], "relaxed_in": "r²SCAN+rVV10", "starting_structure": "a calculated one from the Alexandria database"}, "values": {"sites": {"Pb": {"Vzz_1e21_V_per_m2": 0.27, "asymmetry": 0.0}, "Sn": {"Vzz_1e21_V_per_m2": 0.087, "asymmetry": 0.0}, "Cl": {"Vzz_1e21_V_per_m2": 17.8, "asymmetry": 0.35, "Vzz_axis": "towards a neighbouring Sn", "isotope": "35Cl", "quadrupole_coupling_size_MHz": 35.3, "highest_NQR_line_MHz": 18.0}}}, "ground_state": {"method": "r²SCAN+rVV10", "program": "dft", "energy_above_hull_meV_per_atom": 11, "magnetic_order": "none"}, "notes_on_the_results": {"notes": ["By Löwdin's projections, Cl's p orbital along the axis of Vzz holds 1.59 electrons, and the two across it 1.91 each on average. These counts move charge from anions to cations, so they compare only between sites with like neighbours, and to about 0.03 electron. In our tests such counts followed large changes of a gradient, but not always those of about 10%."]}, "run_times": {"this_property": ["r²SCAN+rVV10 single point with electric field gradients (8 atoms, 200 k-points): 26 s on 4 vCPUs (Intel Xeon).", "r²SCAN+rVV10 single point (8 atoms, 200 k-points): 23 s on 4 vCPUs (Intel Xeon).", "Together these used 3.3 vCPU-minutes."]}}